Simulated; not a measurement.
{"material": "amorphous Sc₂Si₂O₇ on 4H-SiC", "family": "amorphous insulators on GaN and silicon carbide", "design": {"channel": "4H-SiC", "host": "Si", "guest": "Sc", "share": 0.5, "nitrogen": 0}, "what": "one cell of amorphous Sc₂Si₂O₇", "formula": "Sc20O70Si20", "method": "Quenched from the melt with the learned potential PET-MAD, which also gave the vibrations, and relaxed with its cell in r²SCAN (our DFT code). The gap with vibrations is from one snapshot, so its difference from the gap at rest is noisy. A gap is at Γ. It passes over one filled level for every 20 anions, and up to as many empty ones that are spread over fewer than ten atoms. The optical permittivity is from r²SCAN in VASP.", "check_against_measurements": {"summary": "Barriers for holes were compared with 18 photoemission values from three groups, mostly of simple oxides on GaN. A change of insulator within one group's values was 0.63 eV off, against 1.03 eV for predicting no change, but among the metal oxides alone it was hardly better than predicting no change. Barriers for electrons failed the same check (1.6 eV off, no better than no change), and oxynitrides, the interface's own dipole and the other properties are unchecked.", "properties": {"barrier for holes": {"bar": "missed, with an error in a change of 0.63 eV, where 0.5 was allowed and predicting no change gives 1.03", "least_change_taken_as_resolved": "0.65 eV"}}, "failed": {"barrier for electrons": "an error in a change of 1.63 eV, against a bar of 0.50 and 1.60 for predicting no change"}}, "known_limit": "Against 12 measured cases on GaN and SiC, ten of this method's conduction edges were within about 0.8 eV, as often high as low. MgO's was about 3 eV too low, and that of an oxide of Al and Ti 1.5 eV too high. So a change in the barrier for electrons between insulators was no better than predicting none.", "caveats": ["By our own rule, a cell is partly crystallised if its cations' strongest Bragg peak is over half a perfect crystal's. Glassy ones have 0.15 to 0.4 of it, and some lie between.", "The hybrid's gaps of these glasses can miss those of real films by about 2 eV either way. Silica's is 9.9 eV against a measured 8.9 (Afanas'ev and Stesmans, 2000), and MgO's barriers on GaN are 2.3 eV for holes and 0.1 for electrons, against a measured 1.2 and 2.8 (Supardan and colleagues, 2019)."], "quench_ps": 13.8, "partly_crystallised": false, "density_g_cm3": 2.748, "optical_permittivity_zz": 2.86, "gap_ev": {"r2scan": 4.926, "hse06": 5.86, "dielectric_dependent_pbe0": 7.636, "dielectric_dependent_pbe0_with_vibrations": 7.304}, "cations": {"Sc": {"anions_around": 5.45, "median_bond_angstrom": 2.088}, "Si": {"anions_around": 4.05, "median_bond_angstrom": 1.631}}, "largest_force_left_ev_angstrom": 0.04, "structure_from_learned_potential": {"lattice_angstrom": [[11.589, 0.0, 0.0], [0.0, 11.589, 0.0], [0.0, 0.0, 11.589]], "sites_fractional": [["Si", 0.9175, 0.7219, 0.4724], ["O", 0.8069, 0.6861, 0.5534], ["O", 0.5525, 0.7021, 0.7796], ["Si", 0.5438, 0.7335, 0.9178], ["Sc", 0.1439, 0.5105, 0.8569], ["Si", 0.9323, 0.6663, 0.9062], ["O", 0.2274, 0.2157, 0.134], ["Sc", 0.6473, 0.8946, 0.3876], ["Sc", 0.508, 0.4889, 0.0952], ["O", 0.9116, 0.6447, 0.3293], ["Sc", 0.4107, 0.4644, 0.5439], ["O", 0.3456, 0.2664, 0.9705], ["O", 0.5547, 0.0235, 0.4854], ["Sc", 0.9719, 0.3982, 0.0337], ["Sc", 0.7752, 0.348, 0.2218], ["Sc", 0.4234, 0.3541, 0.8279], ["O", 0.7859, 0.3606, 0.3915], ["O", 0.1151, 0.0487, 0.4381], ["Sc", 0.4126, 0.0902, 0.4106], ["O", 0.5357, 0.6238, 0.9996], ["O", 0.7269, 0.1724, 0.8755], ["O", 0.0057, 0.6222, 0.5336], ["O", 0.1509, 0.3976, 0.0012], ["Si", 0.6394, 0.1774, 0.7654], ["O", 0.1936, 0.6872, 0.8232], ["O", 0.5003, 0.1829, 0.7989], ["Sc", 0.0215, 0.2906, 0.6977], ["O", 0.6614, 0.0691, 0.6801], ["O", 0.1841, 0.8262, 0.2536], ["O", 0.2071, 0.1183, 0.7976], ["O", 0.2026, 0.8525, 0.9848], ["O", 0.9966, 0.4369, 0.4078], ["O", 0.2688, 0.4841, 0.4365], ["O", 0.7078, 0.5249, 0.6599], ["Si", 0.6023, 0.1022, 0.1926], ["Si", 0.9922, 0.5223, 0.2944], ["O", 0.0029, 0.2326, 0.0974], ["O", 0.6445, 0.8547, 0.5781], ["O", 0.0778, 0.0377, 0.1868], ["O", 0.6402, 0.4067, 0.1487], ["Sc", 0.286, 0.5341, 0.2791], ["O", 0.353, 0.7107, 0.3292], ["O", 0.4729, 0.5483, 0.2749], ["O", 0.8375, 0.9177, 0.0273], ["Si", 0.2605, 0.3361, 0.0578], ["Si", 0.0966, 0.1761, 0.1816], ["O", 0.8057, 0.8144, 0.3774], ["O", 0.5628, 0.1187, 0.0544], ["Si", 0.3191, 0.8381, 0.2695], ["O", 0.3651, 0.0039, 0.9613], ["Sc", 0.6539, 0.274, 0.0162], ["O", 0.1487, 0.2459, 0.549], ["O", 0.4079, 0.7845, 0.9171], ["Sc", 0.0048, 0.9248, 0.0642], ["O", 0.3328, 0.4269, 0.1373], ["O", 0.9487, 0.2145, 0.4707], ["Si", 0.6156, 0.4196, 0.6494], ["O", 0.5632, 0.3921, 0.5253], ["O", 0.3395, 0.1076, 0.5953], ["O", 0.4718, 0.1345, 0.244], ["O", 0.4988, 0.4764, 0.7154], ["O", 0.5081, 0.6273, 0.4963], ["O", 0.3038, 0.5942, 0.6304], ["Sc", 0.3707, 0.0658, 0.7652], ["O", 0.316, 0.4917, 0.8626], ["O", 0.9348, 0.6425, 0.7723], ["O", 0.8983, 0.3786, 0.602], ["O", 0.1182, 0.5581, 0.2559], ["O", 0.5726, 0.7607, 0.3269], ["Sc", 0.0727, 0.9176, 0.3377], ["Si", 0.578, 0.9732, 0.6171], ["Si", 0.8991, 0.3467, 0.4645], ["Si", 0.088, 0.0502, 0.8115], ["O", 0.8197, 0.3176, 0.0272], ["O", 0.0293, 0.0483, 0.9418], ["Sc", 0.376, 0.6249, 0.7759], ["Si", 0.7571, 0.8055, 0.0296], ["O", 0.6652, 0.3045, 0.7108], ["Sc", 0.6333, 0.6857, 0.6154], ["O", 0.0985, 0.2339, 0.3099], ["Sc", 0.8826, 0.552, 0.6447], ["O", 0.5385, 0.3814, 0.9511], ["O", 0.1007, 0.4532, 0.6994], ["O", 0.4705, 0.9455, 0.6994], ["Sc", 0.3929, 0.1302, 0.0753], ["Si", 0.1365, 0.805, 0.8677], ["O", 0.3565, 0.9431, 0.3494], ["Sc", 0.1577, 0.54, 0.5592], ["O", 0.3758, 0.8538, 0.1378], ["O", 0.6446, 0.9828, 0.2448], ["O", 0.0117, 0.7833, 0.9327], ["O", 0.7583, 0.7454, 0.1592], ["O", 0.9759, 0.324, 0.8596], ["O", 0.8065, 0.6974, 0.9525], ["O", 0.3324, 0.3336, 0.6531], ["Si", 0.0811, 0.1796, 0.4387], ["O", 0.918, 0.4607, 0.1942], ["O", 0.7063, 0.1943, 0.1951], ["O", 0.9607, 0.8368, 0.2112], ["Si", 0.3414, 0.8733, 0.0043], ["Si", 0.294, 0.2355, 0.5619], ["Sc", 0.9015, 0.1838, 0.9233], ["O", 0.3465, 0.2509, 0.4344], ["O", 0.0041, 0.8274, 0.463], ["O", 0.0011, 0.5607, 0.9653], ["Si", 0.4874, 0.6599, 0.3592], ["O", 0.6309, 0.8286, 0.9728], ["O", 0.9858, 0.1232, 0.7467], ["O", 0.1183, 0.9121, 0.7798], ["Si", 0.8536, 0.7637, 0.2575]]}, "structure_after_r2scan": {"lattice_angstrom": [[11.792, 0.111, -0.08], [0.111, 11.679, -0.016], [-0.08, -0.016, 11.325]], "sites_fractional": [["Si", 0.9164, 0.7218, 0.4784], ["O", 0.8074, 0.6888, 0.5608], ["O", 0.5499, 0.7015, 0.7757], ["Si", 0.543, 0.7321, 0.9167], ["Sc", 0.1458, 0.5141, 0.8602], ["Si", 0.942, 0.6652, 0.913], ["O", 0.2279, 0.2107, 0.1326], ["Sc", 0.6476, 0.8919, 0.3849], ["Sc", 0.5049, 0.4876, 0.096], ["O", 0.9139, 0.6446, 0.3297], ["Sc", 0.4096, 0.4677, 0.5413], ["O", 0.3438, 0.2644, 0.9669], ["O", 0.551, 0.0182, 0.4812], ["Sc", 0.972, 0.3954, 0.0325], ["Sc", 0.7755, 0.3513, 0.2225], ["Sc", 0.4213, 0.3551, 0.8265], ["O", 0.791, 0.3708, 0.3954], ["O", 0.1056, 0.0479, 0.4449], ["Sc", 0.4094, 0.0891, 0.4092], ["O", 0.5321, 0.6217, 0.9969], ["O", 0.7267, 0.1737, 0.8748], ["O", 0.0024, 0.6207, 0.5399], ["O", 0.1495, 0.3921, 0.9982], ["Si", 0.6376, 0.1787, 0.7633], ["O", 0.1957, 0.6878, 0.8246], ["O", 0.5016, 0.1841, 0.7973], ["Sc", 0.0257, 0.2922, 0.6984], ["O", 0.6599, 0.07, 0.677], ["O", 0.1792, 0.8226, 0.2509], ["O", 0.2072, 0.1052, 0.8003], ["O", 0.2073, 0.8604, 0.9775], ["O", 0.0024, 0.4385, 0.4108], ["O", 0.2673, 0.4846, 0.4336], ["O", 0.7047, 0.5252, 0.6607], ["Si", 0.6066, 0.1034, 0.1935], ["Si", 0.993, 0.5225, 0.2941], ["O", 0.0069, 0.2285, 0.0896], ["O", 0.6445, 0.8546, 0.579], ["O", 0.0783, 0.0354, 0.1868], ["O", 0.6414, 0.4124, 0.1496], ["Sc", 0.2818, 0.5371, 0.2747], ["O", 0.3509, 0.7166, 0.3331], ["O", 0.4657, 0.5524, 0.2734], ["O", 0.8361, 0.9159, 0.0229], ["Si", 0.2588, 0.3317, 0.0571], ["Si", 0.0989, 0.1716, 0.1781], ["O", 0.8039, 0.8099, 0.3806], ["O", 0.5656, 0.1237, 0.0529], ["Si", 0.3113, 0.8399, 0.2697], ["O", 0.3727, 0.0038, 0.9618], ["Sc", 0.6554, 0.2756, 0.0172], ["O", 0.1528, 0.2468, 0.5482], ["O", 0.4097, 0.7858, 0.9155], ["Sc", 0.0002, 0.9248, 0.0643], ["O", 0.3294, 0.4223, 0.1381], ["O", 0.9525, 0.2219, 0.4758], ["Si", 0.6138, 0.422, 0.6484], ["O", 0.5613, 0.3978, 0.5205], ["O", 0.3413, 0.1111, 0.5941], ["O", 0.4767, 0.1293, 0.245], ["O", 0.4985, 0.4762, 0.7168], ["O", 0.5045, 0.6305, 0.4981], ["O", 0.3005, 0.5909, 0.6306], ["Sc", 0.3727, 0.0674, 0.7666], ["O", 0.3162, 0.4928, 0.8667], ["O", 0.9566, 0.6301, 0.7788], ["O", 0.9029, 0.3866, 0.6071], ["O", 0.1152, 0.5577, 0.253], ["O", 0.5691, 0.7606, 0.3253], ["Sc", 0.0721, 0.9152, 0.3428], ["Si", 0.5779, 0.9729, 0.617], ["Si", 0.9043, 0.3537, 0.4674], ["Si", 0.0864, 0.0459, 0.8076], ["O", 0.8203, 0.3154, 0.0321], ["O", 0.0243, 0.0442, 0.9378], ["Sc", 0.3735, 0.6242, 0.7781], ["Si", 0.7599, 0.8042, 0.0244], ["O", 0.6623, 0.3047, 0.7077], ["Sc", 0.6309, 0.6865, 0.6145], ["O", 0.0972, 0.2307, 0.3085], ["Sc", 0.8779, 0.5544, 0.6509], ["O", 0.5342, 0.3781, 0.9545], ["O", 0.1126, 0.4448, 0.7031], ["O", 0.4734, 0.9486, 0.7017], ["Sc", 0.3987, 0.1314, 0.0746], ["Si", 0.1369, 0.8058, 0.8654], ["O", 0.3402, 0.9492, 0.348], ["Sc", 0.1554, 0.5358, 0.5594], ["O", 0.3722, 0.8528, 0.1392], ["O", 0.6524, 0.9828, 0.2407], ["O", 0.0184, 0.7818, 0.9385], ["O", 0.7637, 0.7431, 0.156], ["O", 0.9679, 0.3254, 0.8586], ["O", 0.8139, 0.6998, 0.9437], ["O", 0.3363, 0.3351, 0.6495], ["Si", 0.0804, 0.1799, 0.4406], ["O", 0.9181, 0.4576, 0.1958], ["O", 0.7033, 0.1985, 0.2011], ["O", 0.9571, 0.8408, 0.2157], ["Si", 0.3429, 0.8755, 0.0019], ["Si", 0.2953, 0.2381, 0.5577], ["Sc", 0.9008, 0.1843, 0.9216], ["O", 0.3436, 0.2495, 0.4266], ["O", 0.0009, 0.8255, 0.4674], ["O", 0.0059, 0.5619, 0.9819], ["Si", 0.4829, 0.6641, 0.3584], ["O", 0.6325, 0.8227, 0.9703], ["O", 0.9909, 0.1263, 0.74], ["O", 0.1083, 0.9076, 0.7724], ["Si", 0.8556, 0.7634, 0.2586]]}, "run_times": ["r²SCAN and HSE06 on the channel's crystal in our DFT code (8 atoms): 8 s on 16 vCPUs (Intel Xeon).", "melt, quench and vibrations of the glass with PET-MAD, 6 runs (110 atoms): 1,724 to 2,504 s each on 4 vCPUs (AMD EPYC).", "r²SCAN relaxation of the glass in our DFT code, 6 runs (110 atoms): 144 to 370 s each on 16 vCPUs (AMD EPYC, Intel Xeon).", "levels of the glass in our DFT code, once with HSE06 and twice with dielectric-dependent PBE0, 6 runs (110 atoms): 204 to 1,012 s each on 16 vCPUs (AMD EPYC).", "melt and quench of the insulator on the channel with PET-MAD, 10 runs (279 atoms): 654 to 3,065 s each on 16 vCPUs (AMD EPYC, Intel Xeon).", "r²SCAN relaxation of the stack in our DFT code, 10 runs (375 atoms): 153 to 298 s each on 16 vCPUs (AMD EPYC, Intel Xeon)."]}